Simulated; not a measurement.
{"formula": "EuFe4Sb12", "space_group": "Im-3", "property": "Mössbauer parameters", "of": {"nucleus": "121Sb"}, "method": {"name": "r²SCAN", "program": "dft", "known_error": "In our tests its isomer shifts missed 16 measured ones by 0.5 mm/s on average, and its quadrupole couplings missed 83 measured ones of various elements, three of them Sb's, by 10% in the median."}, "notes": ["The parameters are for atoms at rest. Velocities are for the γ ray of 37.13 keV. The coupling is eQVzz, for the ground level's tabulated quadrupole moment Q of −543 mb (Stone, IAEA, INDC(NDS)-0833, 2021).", "The hyperfine field rests on the calculated magnetic order, leaves out its orbital and dipolar parts, and isn't given as a value. At Sb in Pd₂MnSb it was 15% too large (Phys. Rev. C 13, OSTI 7362589).", "The isomer shift is against InSb, from the density at the nucleus by a straight line that is fitted to the measured shifts of 16 sites. In our tests that line put InSb itself at +0.47 mm/s, and not at zero. How well it ranks similar crystals hasn't been tested.", "Spin–orbit coupling is left out, which can move the gradients at and beside Eu and Sb. In our tests it moved some heavy elements' by next to nothing, and Bi's in Bi₂Se₃ by over half.", "The gradients are those of the magnetic state, whose order, uneven filling of the orbitals or slight distortion can give a site a gradient or an asymmetry that the structure's symmetry forbids.", "The remaining notes are on the crystal's structure and ground state.", "r²SCAN puts Eu's filled 4f levels too high, which narrows the gap of a compound of divalent Eu or closes it, and its volume can be 5% too small. r²SCAN puts the magnetic metals Cr, Fe and Co too low in energy beside many of their compounds, so one that has been made can seem unstable, most of all where that element is among its competing phases.", "r²SCAN can give a metal moments that are too large, or that the real one lacks, and can choose the wrong order."], "caution": "The crystal's structure or ground state is in some doubt; see the notes after the results.", "structure": {"cell": {"a": 9.2}, "sites": [["Eu", "2a", 0, 0, 0], ["Fe", "8c", 0.25, 0.25, 0.25], ["Sb", "24g", 0, 0.1604, 0.3368]], "relaxed_in": "r²SCAN", "starting_structure": "a calculated one from the Open Quantum Materials Database"}, "values": {"sites": {"Sb": {"isomer_shift_mm_per_s": -0.62, "quadrupole_coupling_mm_per_s": 7.71, "Vzz_1e21_V_per_m2": -17.6, "asymmetry": 0.4, "Vzz_axis": "along ⟨100⟩", "contact_hyperfine_field_T": null}}}, "ground_state": {"method": "r²SCAN", "program": "dft", "energy_above_hull_meV_per_atom": 40, "magnetic_order": "antiferromagnetic", "kind_of_order_is_decided_in_this_method": false}, "notes_on_the_results": {"notes": ["At Sb the calculation gives a contact hyperfine field of size 1.3 T.", "By Löwdin's projections, Sb's valence shell holds 1.69 s and 3.34 p electrons, of which the p orbital along the axis of Vzz holds 1.22 electrons, and the two across it 1.06 each on average. These counts move charge from anions to cations, so they compare only between sites with like neighbours, and to about 0.03 electron. In our tests an imbalance of under 0.2 electron followed the gradient poorly. In a few test crystals an s electron was worth about −19 mm/s of shift, and a p electron +1.", "The remaining notes are on the crystal's structure and ground state.", "The magnetic order is undecided, since the lowest states are too close to rank with confidence."]}, "run_times": {"this_property": ["r²SCAN single point with electric field gradients, 2 runs (34 atoms, spin-polarised): 1.9 min (128 k-points) and 2.0 min (5×5×5 k-mesh) on 16 vCPUs (AMD EPYC).", "r²SCAN single point (34 atoms, 128 k-points, spin-polarised): 2.8 min on 16 vCPUs (AMD EPYC).", "Together these used 1.8 vCPU-hours."]}}